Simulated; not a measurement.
{"material": "amorphous SiO₂/largely crystalline HfO₂ with an oxide layer of 50% Ba and 50% Th", "family": "dipole layers between amorphous silica and largely crystalline hafnia", "design": {"dopant": "Ba", "codopant": "Th", "share": 50}, "added_cations_1e14_per_cm2": {"Ba": 3.63, "Th": 3.63}, "method": "Learned potentials made this structure. NEP89 quenched the two films, and PET-MAD relaxed them, and then, with every mass set to 25 u, melted the middle of the stack at 5000 K, held it at 3200 K for 4.5 ps, cooled it to 1400 K in 9 ps and then to 100 K, and relaxed it. r²SCAN at 500 eV (PAW, Γ point, dipole correction) then relaxed it for up to 12 steps, towards 0.12 eV/Å. Atoms tagged 0 stayed where the potentials put them, and those tagged 2 moved as one body. The undoped stacks' and crystalline oxides' values were calculated beforehand in the DFT code, with the same PAW files. A threshold shift is the vacuum step of a blank, which is the same stack with a layer of HfO₂, less this stack's.", "check_against_measurements": "This method missed its check: for six elements, differences between mean shifts were 0.32 V off, where 0.25 was allowed and predicting no change gives 0.44. That supports a large change's direction, and not its size. The other quantities are unchecked. No measured shift was compared for Ba. No measured shift was compared for Th.", "limits": "There is no silicon channel, gate metal or fixed charge, and the layer was put at the interface by hand. The potentials have no explicit long-range electrostatics. PET-MAD's energies favour large dipoles more than r²SCAN's do, so it probably exaggerates differences between layers. The slab's free faces can set its gap. The melt's height is fixed by an assumed volume for each oxide, which the added thickness mostly repeats.", "note": "This is one small glass. Its step scatters from glass to glass by 0.6 to 1.2 V, depending on the layer, so only the mean of many is a prediction. A state's shares are as the DFT code divides it among the atoms, and another division would give other shares.", "zero_of_the_shifts": "The blank only adds HfO₂ to HfO₂, which should shift nothing, yet its vacuum step lies 0.26 ± 0.05 V from that of the stack with no layer, for an unknown cause. So the zero of these shifts is unsure by about that much, and those from the blank were mostly more negative than the measured ones.", "threshold_shift_of_all_cells_V": {"mean": -1.018, "standard_error": 0.074, "cells": 128, "mean_from_the_stack_with_no_layer": -0.753}, "r2SCAN": {"vacuum_step_hafnia_less_silica_eV": -0.092, "slab_gap_eV": 3.896, "highest_filled_state_shares": {"O": 0.92, "Si": 0.0, "Hf": 0.03, "Th": 0.04, "Ba": 0.01}, "lowest_empty_state_shares": {"O": 0.61, "Si": 0.38, "Hf": 0.0, "Th": 0.0, "Ba": 0.01}, "threshold_shift_V": -0.874, "largest_force_left_eV_per_angstrom": 0.101, "dopants": {"Ba": {"effective_coordination_number": 5.43, "oxygen_bond_angstrom": 2.77, "share_of_its_oxygens_on_Si": 0.76, "share_of_its_oxygens_on_Hf": 0.24}, "Th": {"effective_coordination_number": 5.97, "oxygen_bond_angstrom": 2.369, "share_of_its_oxygens_on_Si": 0.55, "share_of_its_oxygens_on_Hf": 0.4}}, "Si_O_Si_bridges": 41, "oxygens_on_one_Si": 14, "O_O_bonds": 0}, "HSE06_on_that_structure": {"vacuum_step_hafnia_less_silica_eV": -0.166, "slab_gap_eV": 4.824}, "structure_from_the_learned_potentials": {"cell_angstrom": [10.5, 10.5, 30.0], "elements": "O Si Si Si O O O Si O O O O O O O Si O O Si Si O O Si O O Si O O Si O Si O Si O Si O O O Si O O O O O Si Si O O O Si O O O O Si O O Si O O O O O Si O Si O Si Si Si O O O O Hf O O O Hf Hf O Hf O Hf Hf O O Hf O O O O Hf O O O O Hf Hf O O O Hf O O Hf O O O O Hf O Hf Hf O O Hf Hf Hf O O O O O O O O O Hf O O Hf Hf Hf Hf O O O O Hf O O O O Th Th O O Ba O Ba Ba Th O O O Ba O O O O O O Th", "tags": "00010101100101010011101101110001011110000001000010010101011110101100010112121211111222221212111212222222112122211212121121221211112122121122211111111111111111111111", "positions_angstrom": [[7.743, 0.365, 5.679], [9.655, 6.299, 8.298], [7.18, 1.645, 6.554], [5.84, 8.391, 14.081], [1.966, 5.513, 5.881], [2.99, 3.97, 9.844], [10.245, 7.582, 7.513], [1.869, 9.241, 10.39], [0.975, 10.493, 10.912], [6.762, 8.245, 5.485], [7.498, 1.3, 8.132], [5.056, 7.344, 15.075], [8.402, 5.485, 7.647], [6.333, 9.62, 14.983], [0.429, 5.288, 8.219], [8.648, 8.538, 13.171], [3.124, 0.401, 6.906], [3.268, 7.054, 7.643], [10.35, 6.861, 11.051], [1.289, 4.134, 11.802], [4.637, 8.866, 13.11], [9.973, 4.476, 5.928], [3.932, 4.893, 10.825], [5.153, 4.235, 11.635], [5.882, 6.712, 7.472], [2.398, 0.556, 15.062], [2.677, 5.07, 11.893], [7.271, 10.261, 10.252], [1.796, 0.036, 7.775], [5.55, 1.588, 6.355], [4.544, 6.226, 8.23], [1.108, 7.815, 10.703], [3.195, 3.532, 8.322], [9.297, 6.706, 9.811], [8.118, 0.671, 11.356], [8.605, 10.018, 12.451], [0.176, 5.299, 11.4], [1.057, 1.199, 8.67], [6.973, 10.341, 8.681], [4.412, 6.795, 5.345], [4.245, 4.676, 7.848], [9.366, 8.758, 5.493], [4.045, 2.17, 8.431], [1.055, 3.609, 13.282], [7.913, 9.271, 6.074], [8.308, 4.665, 6.25], [7.144, 5.593, 5.446], [2.264, 9.379, 8.821], [0.959, 2.811, 10.848], [2.872, 6.86, 6.066], [5.365, 10.351, 8.323], [4.496, 6.162, 9.887], [7.734, 9.245, 7.722], [3.22, 9.349, 11.221], [6.051, 6.814, 5.86], [9.371, 1.318, 10.471], [7.751, 3.126, 6.224], [3.704, 10.09, 12.583], [3.299, 1.913, 14.882], [3.102, 9.966, 16.037], [6.906, 4.251, 16.957], [1.903, 3.441, 7.31], [7.14, 7.84, 13.241], [0.908, 4.65, 6.787], [9.483, 7.44, 12.265], [7.445, 3.57, 15.526], [0.64, 10.018, 6.804], [0.274, 8.526, 6.313], [4.538, 0.976, 7.473], [0.476, 1.381, 10.215], [1.712, 7.989, 5.675], [9.34, 8.588, 14.605], [5.73, 5.549, 18.915], [2.21, 5.795, 22.834], [9.86, 2.318, 20.464], [10.183, 2.3, 22.627], [8.79, 4.088, 20.607], [2.211, 9.295, 22.836], [4.656, 2.294, 20.53], [4.778, 5.766, 20.628], [3.483, 0.524, 20.902], [9.989, 5.818, 20.452], [8.48, 9.241, 18.936], [3.676, 9.294, 24.234], [6.341, 0.551, 23.132], [7.456, 2.302, 22.834], [4.928, 5.8, 22.65], [6.341, 7.549, 23.132], [0.817, 0.538, 20.97], [4.971, 0.548, 24.606], [6.566, 7.466, 17.323], [7.787, 4.051, 24.651], [9.911, 9.261, 20.472], [6.089, 4.067, 20.995], [0.797, 4.026, 20.929], [7.453, 9.301, 22.837], [2.401, 10.213, 13.602], [3.676, 2.294, 24.234], [8.933, 2.299, 24.215], [10.225, 7.55, 24.581], [7.785, 0.552, 24.65], [10.182, 5.798, 22.627], [3.675, 5.794, 24.232], [4.928, 9.3, 22.651], [0.866, 7.59, 20.915], [2.066, 0.546, 19.404], [2.528, 7.544, 24.65], [8.491, 5.86, 18.83], [2.528, 4.044, 24.65], [4.972, 7.546, 24.607], [1.096, 0.544, 23.115], [9.047, 3.418, 15.571], [2.085, 7.669, 19.032], [1.096, 4.044, 23.112], [5.947, 9.274, 19.182], [2.528, 0.544, 24.655], [7.3, 4.004, 19.141], [8.933, 5.798, 24.214], [2.022, 3.873, 19.156], [2.816, 4.344, 17.39], [10.227, 4.046, 24.583], [5.993, 2.35, 19.084], [10.224, 0.549, 24.582], [4.972, 4.048, 24.608], [6.082, 7.468, 20.967], [4.929, 2.301, 22.651], [6.012, 0.565, 20.969], [8.843, 7.511, 20.738], [4.589, 9.312, 20.598], [3.551, 7.408, 20.399], [2.211, 2.293, 22.836], [7.323, 7.588, 19.243], [1.096, 7.545, 23.112], [8.932, 9.299, 24.214], [7.278, 0.606, 19.242], [7.455, 5.8, 22.835], [8.482, 2.297, 18.86], [8.824, 0.545, 20.689], [7.786, 7.549, 24.649], [6.341, 4.05, 23.133], [10.181, 9.299, 22.627], [3.28, 7.183, 17.412], [0.744, 2.248, 18.933], [6.801, 0.306, 17.337], [4.81, 5.581, 16.657], [5.184, 9.344, 16.953], [4.411, 1.006, 12.468], [6.912, 4.588, 14.336], [8.73, 0.544, 15.607], [0.812, 9.309, 18.918], [8.922, 6.331, 16.076], [2.269, 7.589, 14.698], [5.016, 2.832, 13.66], [0.974, 1.146, 15.529], [3.868, 4.503, 14.868], [3.35, 9.492, 18.9], [7.852, 4.402, 11.891], [3.245, 2.152, 19.024], [0.836, 5.672, 15.464], [6.591, 2.225, 15.156], [7.383, 1.898, 12.066], [3.523, 4.196, 20.477], [1.011, 5.834, 18.985], [1.532, 3.66, 15.45]]}, "structure_after_r2SCAN": {"cell_angstrom": [10.5, 10.5, 30.0], "elements": "O Si Si Si O O O Si O O O O O O O Si O O Si Si O O Si O O Si O O Si O Si O Si O Si O O O Si O O O O O Si Si O O O Si O O O O Si O O Si O O O O O Si O Si O Si Si Si O O O O Hf O O O Hf Hf O Hf O Hf Hf O O Hf O O O O Hf O O O O Hf Hf O O O Hf O O Hf O O O O Hf O Hf Hf O O Hf Hf Hf O O O O O O O O O Hf O O Hf Hf Hf Hf O O O O Hf O O O O Th Th O O Ba O Ba Ba Th O O O Ba O O O O O O Th", "tags": "00010101100101010011101101110001011110000001000010010101011110101100010112121211111222221212111212222222112122211212121121221211112122121122211111111111111111111111", "positions_angstrom": [[7.743, 0.365, 5.679], [9.655, 6.299, 8.298], [7.18, 1.645, 6.554], [6.052, 8.101, 13.927], [1.966, 5.513, 5.881], [3.027, 3.966, 9.861], [10.245, 7.582, 7.513], [1.954, 9.198, 10.388], [1.171, 10.503, 10.957], [6.762, 8.245, 5.485], [7.498, 1.3, 8.132], [5.382, 7.025, 14.95], [8.402, 5.485, 7.647], [6.439, 9.394, 14.773], [0.429, 5.288, 8.219], [8.795, 8.458, 13.16], [3.124, 0.401, 6.906], [3.268, 7.054, 7.643], [10.476, 6.803, 11.026], [1.435, 4.097, 11.751], [4.87, 8.425, 12.868], [9.973, 4.476, 5.928], [4.01, 4.898, 10.827], [5.227, 4.182, 11.586], [5.882, 6.712, 7.472], [2.848, 0.21, 15.026], [2.749, 5.187, 11.842], [7.296, 10.235, 10.242], [1.796, 0.036, 7.775], [5.55, 1.588, 6.355], [4.544, 6.226, 8.23], [1.18, 7.768, 10.593], [3.195, 3.532, 8.322], [9.343, 6.656, 9.833], [8.175, 0.605, 11.359], [8.647, 9.94, 12.447], [0.268, 5.245, 11.416], [1.057, 1.199, 8.67], [6.973, 10.341, 8.681], [4.412, 6.795, 5.345], [4.245, 4.676, 7.848], [9.366, 8.758, 5.493], [4.045, 2.17, 8.431], [1.446, 3.441, 13.187], [7.913, 9.271, 6.074], [8.308, 4.665, 6.25], [7.144, 5.593, 5.446], [2.264, 9.379, 8.821], [0.977, 2.809, 10.784], [2.872, 6.86, 6.066], [5.365, 10.351, 8.323], [4.562, 6.16, 9.874], [7.734, 9.245, 7.722], [3.36, 9.124, 11.113], [6.051, 6.814, 5.86], [9.456, 1.172, 10.487], [7.751, 3.126, 6.224], [3.994, 9.744, 12.462], [3.829, 1.498, 14.789], [3.466, 9.592, 16.016], [7.351, 3.789, 16.917], [1.903, 3.441, 7.31], [7.37, 7.589, 13.088], [0.908, 4.65, 6.787], [9.704, 7.423, 12.263], [7.909, 3.313, 15.428], [0.64, 10.018, 6.804], [0.274, 8.526, 6.313], [4.538, 0.976, 7.473], [0.546, 1.342, 10.241], [1.712, 7.989, 5.675], [9.445, 8.48, 14.601], [6.262, 5.132, 18.836], [2.673, 5.274, 22.724], [10.347, 1.8, 20.343], [10.646, 1.779, 22.518], [9.274, 3.575, 20.487], [2.674, 8.775, 22.727], [5.134, 1.782, 20.425], [5.254, 5.261, 20.528], [3.953, 0.017, 20.797], [10.469, 5.311, 20.331], [8.959, 8.709, 18.82], [4.139, 8.774, 24.124], [6.804, 0.031, 23.022], [7.919, 1.782, 22.725], [5.391, 5.28, 22.54], [6.804, 7.029, 23.023], [1.288, 0.023, 20.853], [5.434, 0.028, 24.497], [7.015, 7.008, 17.167], [8.25, 3.531, 24.541], [10.379, 8.734, 20.355], [6.563, 3.563, 20.884], [1.28, 3.504, 20.814], [7.916, 8.78, 22.728], [2.773, 9.88, 13.561], [4.139, 1.773, 24.124], [9.396, 1.779, 24.105], [10.688, 7.029, 24.472], [8.248, 0.032, 24.54], [10.645, 5.278, 22.517], [4.138, 5.274, 24.122], [5.391, 8.779, 22.541], [1.325, 7.077, 20.801], [2.547, 0.036, 19.296], [2.991, 7.023, 24.541], [8.996, 5.361, 18.711], [2.991, 3.524, 24.54], [5.435, 7.025, 24.498], [1.559, 0.024, 23.005], [9.505, 3.198, 15.467], [2.574, 7.158, 18.914], [1.559, 3.524, 23.003], [6.425, 8.757, 19.077], [2.991, 0.024, 24.545], [7.781, 3.497, 19.043], [9.396, 5.278, 24.105], [2.518, 3.36, 19.052], [3.335, 3.883, 17.298], [10.69, 3.526, 24.473], [6.484, 1.838, 18.999], [10.687, 0.029, 24.473], [5.435, 3.528, 24.499], [6.547, 6.965, 20.873], [5.392, 1.781, 22.542], [6.48, 0.042, 20.862], [9.293, 6.988, 20.63], [5.063, 8.8, 20.497], [4.018, 6.889, 20.296], [2.674, 1.773, 22.727], [7.771, 7.053, 19.134], [1.559, 7.025, 23.003], [9.395, 8.778, 24.105], [7.756, 0.077, 19.146], [7.918, 5.279, 22.726], [8.971, 1.777, 18.733], [9.299, 0.027, 20.574], [8.249, 7.028, 24.539], [6.804, 3.53, 23.023], [10.644, 8.779, 22.518], [3.812, 6.732, 17.318], [1.234, 1.742, 18.817], [7.262, -0.174, 17.234], [5.314, 5.165, 16.527], [5.601, 8.896, 16.864], [4.786, 0.606, 12.298], [7.316, 4.473, 14.41], [9.249, 0.38, 15.662], [1.291, 8.785, 18.802], [9.422, 6.043, 16.036], [2.722, 7.18, 14.515], [5.46, 2.393, 13.487], [1.459, 0.904, 15.459], [4.271, 4.134, 14.739], [3.833, 8.985, 18.807], [7.789, 4.76, 11.924], [3.738, 1.636, 18.913], [1.318, 5.384, 15.438], [7.104, 1.973, 14.962], [7.441, 1.874, 12.015], [4.008, 3.688, 20.363], [1.514, 5.322, 18.885], [2.068, 3.362, 15.342]]}, "run_times": ["melt and quench of 2 cells with the learned potential PET-MAD, 64 runs (164 atoms): 2,105 to 6,146 s each on 4 vCPUs (AMD EPYC, Intel Xeon).", "r²SCAN relaxation, 128 runs (164 atoms): 163 to 2,644 s each on 16 vCPUs (AMD EPYC, Intel Xeon).", "HSE06 single point, 4 runs (164 atoms): 470 to 730 s each on 16 vCPUs (AMD EPYC, Intel Xeon)."]}